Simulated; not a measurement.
{"material": "amorphous Ta₀.₇La₀.₃O₂.₂ on 4H-SiC", "family": "amorphous insulators on GaN and silicon carbide", "design": {"channel": "4H-SiC", "host": "Ta", "guest": "La", "share": 0.3, "nitrogen": 0}, "what": "one periodic stack of amorphous Ta₀.₇La₀.₃O₂.₂ and 4H-SiC(0001), with two interfaces", "formula": "La9Ta21C120H24O78Si120", "method": "Quenched from the melt with the learned potential PET-MAD, and partly relaxed in r²SCAN with the channel's inner planes held. The barriers use this stack's line-up, HSE06 edges for the channel, and dielectric-dependent PBE0 edges for the vibrating glass. The channel is two mirrored halves, whose backs are capped with hydrogen and face each other across a gap.", "check_against_measurements": {"summary": "Barriers for holes were compared with 18 photoemission values from three groups, mostly of simple oxides on GaN. A change of insulator within one group's values was 0.63 eV off, against 1.03 eV for predicting no change, but among the metal oxides alone it was hardly better than predicting no change. Barriers for electrons failed the same check (1.6 eV off, no better than no change), and oxynitrides, the interface's own dipole and the other properties are unchecked.", "properties": {"barrier for holes": {"bar": "missed, with an error in a change of 0.63 eV, where 0.5 was allowed and predicting no change gives 1.03", "least_change_taken_as_resolved": "0.65 eV"}}, "failed": {"barrier for electrons": "an error in a change of 1.63 eV, against a bar of 0.50 and 1.60 for predicting no change"}}, "caveats": ["The hybrid's gaps of these glasses can miss those of real films by about 2 eV either way. Silica's is 9.9 eV against a measured 8.9 (Afanas'ev and Stesmans, 2000), and MgO's barriers on GaN are 2.3 eV for holes and 0.1 for electrons, against a measured 1.2 and 2.8 (Supardan and colleagues, 2019)."], "caution": "Some of these results are doubtful; see the notes after them.", "quench_ps": 13.8, "barriers_ev": {"electrons": 0.819, "holes": 1.768}, "r2scan_gap_at_one_k_point_ev": 2.162, "largest_force_left_ev_angstrom": 0.155, "structure_from_learned_potential": {"lattice_angstrom": [[9.228, 5.328, 0.0], [-9.228, 5.328, 0.0], [0.0, 0.0, 46.012]], "sites_fractional": [["Si", 0.9919, 0.5002, 0.5973], ["Si", 0.167, 0.8441, 0.599], ["Si", 0.0029, 0.0061, 0.5958], ["Si", 0.1627, 0.3373, 0.5927], ["Si", 0.3332, 0.6636, 0.5971], ["Si", 0.3395, 0.1715, 0.5939], ["Si", 0.4999, 0.5013, 0.5952], ["Si", 0.6672, 0.8373, 0.5957], ["Si", 0.501, 0.0035, 0.5953], ["Si", 0.6689, 0.3364, 0.5931], ["Si", 0.8331, 0.6682, 0.5955], ["Si", 0.8313, 0.1672, 0.5956], ["C", 0.1652, 0.6704, 0.5856], ["C", 0.3339, 0.0015, 0.582], ["C", 0.1696, 0.171, 0.5817], ["C", 0.3335, 0.5009, 0.5809], ["C", 0.4982, 0.8342, 0.5828], ["C", 0.5026, 0.3375, 0.5809], ["C", 0.6662, 0.6695, 0.5827], ["C", 0.8348, 0.0024, 0.5821], ["C", 0.6664, 0.1678, 0.5811], ["C", 0.8329, 0.5035, 0.5808], ["C", 0.0001, 0.837, 0.5829], ["C", 0.9951, 0.3355, 0.5816], ["Si", 0.1663, 0.6678, 0.5424], ["Si", 0.3331, 0.9994, 0.541], ["Si", 0.1671, 0.1672, 0.5406], ["Si", 0.3336, 0.5004, 0.5405], ["Si", 0.4992, 0.8332, 0.5413], ["Si", 0.5003, 0.3341, 0.5402], ["Si", 0.6666, 0.6673, 0.5411], ["Si", 0.8336, 0.0002, 0.541], ["Si", 0.6666, 0.1666, 0.5405], ["Si", 0.8337, 0.5007, 0.5405], ["Si", 0.0002, 0.8338, 0.5415], ["Si", 0.9986, 0.3339, 0.5407], ["C", 0.1667, 0.5, 0.5273], ["C", 0.3333, 0.8333, 0.5273], ["C", 0.1667, 1.0, 0.5273], ["C", 0.3333, 0.3333, 0.5273], ["C", 0.5, 0.6667, 0.5273], ["C", 0.5, 0.1667, 0.5273], ["C", 0.6667, 0.5, 0.5273], ["C", 0.8333, 0.8333, 0.5273], ["C", 0.6667, 1.0, 0.5273], ["C", 0.8333, 0.3333, 0.5273], ["C", 0.0, 0.6667, 0.5273], ["C", 0.0, 0.1667, 0.5273], ["Si", 0.1667, 0.5, 0.4861], ["Si", 0.3333, 0.8333, 0.4861], ["Si", 0.1667, 1.0, 0.4861], ["Si", 0.3333, 0.3333, 0.4861], ["Si", 0.5, 0.6667, 0.4861], ["Si", 0.5, 0.1667, 0.4861], ["Si", 0.6667, 0.5, 0.4861], ["Si", 0.8333, 0.8333, 0.4861], ["Si", 0.6667, 1.0, 0.4861], ["Si", 0.8333, 0.3333, 0.4861], ["Si", 0.0, 0.6667, 0.4861], ["Si", 0.0, 0.1667, 0.4861], ["C", 0.1667, 0.6667, 0.4724], ["C", 0.3333, 0.0, 0.4724], ["C", 0.1667, 0.1667, 0.4724], ["C", 0.3333, 0.5, 0.4724], ["C", 0.5, 0.8333, 0.4724], ["C", 0.5, 0.3333, 0.4724], ["C", 0.6667, 0.6667, 0.4724], ["C", 0.8333, 0.0, 0.4724], ["C", 0.6667, 0.1667, 0.4724], ["C", 0.8333, 0.5, 0.4724], ["C", 0.0, 0.8333, 0.4724], ["C", 0.0, 0.3333, 0.4724], ["Si", 0.1667, 0.6667, 0.4314], ["Si", 0.3333, 0.0, 0.4314], ["Si", 0.1667, 0.1667, 0.4314], ["Si", 0.3333, 0.5, 0.4314], ["Si", 0.5, 0.8333, 0.4314], ["Si", 0.5, 0.3333, 0.4314], ["Si", 0.6667, 0.6667, 0.4314], ["Si", 0.8333, 0.0, 0.4314], ["Si", 0.6667, 0.1667, 0.4314], ["Si", 0.8333, 0.5, 0.4314], ["Si", 0.0, 0.8333, 0.4314], ["Si", 0.0, 0.3333, 0.4314], ["C", 1.0, 0.5, 0.4179], ["C", 0.1667, 0.8333, 0.4179], ["C", 0.0, 0.0, 0.4179], ["C", 0.1667, 0.3333, 0.4179], ["C", 0.3333, 0.6667, 0.4179], ["C", 0.3333, 0.1667, 0.4179], ["C", 0.5, 0.5, 0.4179], ["C", 0.6667, 0.8333, 0.4179], ["C", 0.5, 1.0, 0.4179], ["C", 0.6667, 0.3333, 0.4179], ["C", 0.8333, 0.6667, 0.4179], ["C", 0.8333, 0.1667, 0.4179], ["Si", 1.0, 0.5, 0.3767], ["Si", 0.1667, 0.8333, 0.3767], ["Si", 0.0, 0.0, 0.3767], ["Si", 0.1667, 0.3333, 0.3767], ["Si", 0.3333, 0.6667, 0.3767], ["Si", 0.3333, 0.1667, 0.3767], ["Si", 0.5, 0.5, 0.3767], ["Si", 0.6667, 0.8333, 0.3767], ["Si", 0.5, 1.0, 0.3767], ["Si", 0.6667, 0.3333, 0.3767], ["Si", 0.8333, 0.6667, 0.3767], ["Si", 0.8333, 0.1667, 0.3767], ["C", 0.1667, 0.6667, 0.363], ["C", 0.3333, 0.0, 0.363], ["C", 0.1667, 0.1667, 0.363], ["C", 0.3333, 0.5, 0.363], ["C", 0.5, 0.8333, 0.363], ["C", 0.5, 0.3333, 0.363], ["C", 0.6667, 0.6667, 0.363], ["C", 0.8333, 0.0, 0.363], ["C", 0.6667, 0.1667, 0.363], ["C", 0.8333, 0.5, 0.363], ["C", 0.0, 0.8333, 0.363], ["C", 0.0, 0.3333, 0.363], ["H", 0.1667, 0.6667, 0.3397], ["H", 0.3333, 0.0, 0.3397], ["H", 0.1667, 0.1667, 0.3397], ["H", 0.3333, 0.5, 0.3397], ["H", 0.5, 0.8333, 0.3397], ["H", 0.5, 0.3333, 0.3397], ["H", 0.6667, 0.6667, 0.3397], ["H", 0.8333, 0.0, 0.3397], ["H", 0.6667, 0.1667, 0.3397], ["H", 0.8333, 0.5, 0.3397], ["H", 0.0, 0.8333, 0.3397], ["H", 0.0, 0.3333, 0.3397], ["Si", 0.9986, 0.5019, 0.9992], ["Si", 0.1659, 0.8334, 1.0], ["Si", 0.9989, 0.0008, 0.0073], ["Si", 0.1643, 0.3359, 0.9986], ["Si", 0.3326, 0.6669, 0.9989], ["Si", 0.3355, 0.17, 0.9994], ["Si", 0.4982, 0.5007, 0.0006], ["Si", 0.6647, 0.8324, 0.9983], ["Si", 0.4979, 0.0028, 0.0001], ["Si", 0.6655, 0.3343, 0.0009], ["Si", 0.8299, 0.6639, 0.9987], ["Si", 0.8282, 0.1692, 0.9992], ["C", 0.1652, 0.6669, 0.0133], ["C", 0.3311, 0.0016, 0.0135], ["C", 0.167, 0.1684, 0.0129], ["C", 0.3314, 0.4997, 0.0137], ["C", 0.5003, 0.8355, 0.0126], ["C", 0.4992, 0.3342, 0.0141], ["C", 0.6666, 0.668, 0.0131], ["C", 0.8315, 0.0021, 0.0126], ["C", 0.6645, 0.1677, 0.0143], ["C", 0.8326, 0.5014, 0.0135], ["C", 0.9963, 0.8317, 0.0133], ["C", 0.9969, 0.3338, 0.0127], ["Si", 0.1667, 0.6664, 0.0544], ["Si", 0.3335, 0.0004, 0.0546], ["Si", 0.1676, 0.1678, 0.0551], ["Si", 0.3329, 0.5003, 0.0544], ["Si", 0.4998, 0.8333, 0.0541], ["Si", 0.5, 0.3333, 0.0549], ["Si", 0.6663, 0.6666, 0.0544], ["Si", 0.8322, 0.0004, 0.0551], ["Si", 0.6664, 0.1671, 0.0549], ["Si", 0.8332, 0.5002, 0.0546], ["Si", 0.9991, 0.8321, 0.0553], ["Si", 0.9995, 0.3341, 0.0542], ["C", 0.1667, 0.5, 0.0683], ["C", 0.3333, 0.8333, 0.0683], ["C", 0.1667, 1.0, 0.0683], ["C", 0.3333, 0.3333, 0.0683], ["C", 0.5, 0.6667, 0.0683], ["C", 0.5, 0.1667, 0.0683], ["C", 0.6667, 0.5, 0.0683], ["C", 0.8333, 0.8333, 0.0683], ["C", 0.6667, 1.0, 0.0683], ["C", 0.8333, 0.3333, 0.0683], ["C", 0.0, 0.6667, 0.0683], ["C", 0.0, 0.1667, 0.0683], ["Si", 0.1667, 0.5, 0.1094], ["Si", 0.3333, 0.8333, 0.1094], ["Si", 0.1667, 1.0, 0.1094], ["Si", 0.3333, 0.3333, 0.1094], ["Si", 0.5, 0.6667, 0.1094], ["Si", 0.5, 0.1667, 0.1094], ["Si", 0.6667, 0.5, 0.1094], ["Si", 0.8333, 0.8333, 0.1094], ["Si", 0.6667, 1.0, 0.1094], ["Si", 0.8333, 0.3333, 0.1094], ["Si", 0.0, 0.6667, 0.1094], ["Si", 0.0, 0.1667, 0.1094], ["C", 0.1667, 0.6667, 0.1232], ["C", 0.3333, 0.0, 0.1232], ["C", 0.1667, 0.1667, 0.1232], ["C", 0.3333, 0.5, 0.1232], ["C", 0.5, 0.8333, 0.1232], ["C", 0.5, 0.3333, 0.1232], ["C", 0.6667, 0.6667, 0.1232], ["C", 0.8333, 0.0, 0.1232], ["C", 0.6667, 0.1667, 0.1232], ["C", 0.8333, 0.5, 0.1232], ["C", 0.0, 0.8333, 0.1232], ["C", 0.0, 0.3333, 0.1232], ["Si", 0.1667, 0.6667, 0.1642], ["Si", 0.3333, 0.0, 0.1642], ["Si", 0.1667, 0.1667, 0.1642], ["Si", 0.3333, 0.5, 0.1642], ["Si", 0.5, 0.8333, 0.1642], ["Si", 0.5, 0.3333, 0.1642], ["Si", 0.6667, 0.6667, 0.1642], ["Si", 0.8333, 0.0, 0.1642], ["Si", 0.6667, 0.1667, 0.1642], ["Si", 0.8333, 0.5, 0.1642], ["Si", 0.0, 0.8333, 0.1642], ["Si", 0.0, 0.3333, 0.1642], ["C", 1.0, 0.5, 0.1777], ["C", 0.1667, 0.8333, 0.1777], ["C", 0.0, 0.0, 0.1777], ["C", 0.1667, 0.3333, 0.1777], ["C", 0.3333, 0.6667, 0.1777], ["C", 0.3333, 0.1667, 0.1777], ["C", 0.5, 0.5, 0.1777], ["C", 0.6667, 0.8333, 0.1777], ["C", 0.5, 1.0, 0.1777], ["C", 0.6667, 0.3333, 0.1777], ["C", 0.8333, 0.6667, 0.1777], ["C", 0.8333, 0.1667, 0.1777], ["Si", 1.0, 0.5, 0.2189], ["Si", 0.1667, 0.8333, 0.2189], ["Si", 0.0, 0.0, 0.2189], ["Si", 0.1667, 0.3333, 0.2189], ["Si", 0.3333, 0.6667, 0.2189], ["Si", 0.3333, 0.1667, 0.2189], ["Si", 0.5, 0.5, 0.2189], ["Si", 0.6667, 0.8333, 0.2189], ["Si", 0.5, 1.0, 0.2189], ["Si", 0.6667, 0.3333, 0.2189], ["Si", 0.8333, 0.6667, 0.2189], ["Si", 0.8333, 0.1667, 0.2189], ["C", 0.1667, 0.6667, 0.2326], ["C", 0.3333, 0.0, 0.2326], ["C", 0.1667, 0.1667, 0.2326], ["C", 0.3333, 0.5, 0.2326], ["C", 0.5, 0.8333, 0.2326], ["C", 0.5, 0.3333, 0.2326], ["C", 0.6667, 0.6667, 0.2326], ["C", 0.8333, 0.0, 0.2326], ["C", 0.6667, 0.1667, 0.2326], ["C", 0.8333, 0.5, 0.2326], ["C", 0.0, 0.8333, 0.2326], ["C", 0.0, 0.3333, 0.2326], ["H", 0.1667, 0.6667, 0.2558], ["H", 0.3333, 0.0, 0.2558], ["H", 0.1667, 0.1667, 0.2558], ["H", 0.3333, 0.5, 0.2558], ["H", 0.5, 0.8333, 0.2558], ["H", 0.5, 0.3333, 0.2558], ["H", 0.6667, 0.6667, 0.2558], ["H", 0.8333, 0.0, 0.2558], ["H", 0.6667, 0.1667, 0.2558], ["H", 0.8333, 0.5, 0.2558], ["H", 0.0, 0.8333, 0.2558], ["H", 0.0, 0.3333, 0.2558], ["O", 0.2385, 0.2533, 0.6678], ["O", 0.468, 0.6561, 0.9019], ["O", 0.4446, 0.511, 0.7856], ["Ta", 0.6548, 0.9817, 0.6589], ["O", 0.9343, 0.9593, 0.8472], ["O", 0.8284, 0.652, 0.6307], ["O", 0.2579, 0.518, 0.6836], ["O", 0.3537, 0.3684, 0.9131], ["O", 0.2516, 0.5885, 0.8092], ["O", 0.135, 0.4799, 0.8741], ["O", 0.8198, 0.6536, 0.6882], ["Ta", 0.9287, 0.7893, 0.7155], ["O", 0.7831, 0.8478, 0.7207], ["O", 0.3807, 0.2526, 0.7455], ["Ta", 0.7202, 0.9064, 0.8331], ["O", 0.8954, 0.2645, 0.7223], ["La", 0.2962, 0.7475, 0.7098], ["Ta", 0.0586, 0.0218, 0.8784], ["O", 0.3593, 0.1733, 0.6294], ["O", 0.4976, 0.4082, 0.8408], ["O", 0.1758, 0.5293, 0.7387], ["O", 0.6139, 0.7005, 0.833], ["Ta", 0.0674, 0.7542, 0.7745], ["O", 0.8419, 0.2583, 0.784], ["Ta", 0.3179, 0.4549, 0.6528], ["Ta", 0.5183, 0.1948, 0.6597], ["O", 0.2663, 0.1685, 0.8699], ["O", 0.7085, 0.4124, 0.8041], ["O", 0.8112, 0.8946, 0.7985], ["Ta", 0.4801, 0.3521, 0.936], ["O", 0.9879, 0.5033, 0.9633], ["O", 0.5627, 0.1753, 0.8442], ["Ta", 0.4867, 0.9246, 0.7746], ["O", 0.9716, 0.0935, 0.7478], ["O", 0.3437, 0.1875, 0.9639], ["Ta", 0.4771, 0.8264, 0.8897], ["O", 0.6016, 0.3801, 0.6766], ["O", 0.3949, 0.9796, 0.7399], ["Ta", 0.8111, 0.0342, 0.7263], ["O", 0.9795, 0.5447, 0.7676], ["La", 0.2583, 0.9591, 0.9268], ["O", 0.3792, 0.771, 0.8547], ["Ta", 0.9981, 0.2929, 0.8573], ["O", 0.5009, 0.1934, 0.9196], ["O", 0.5736, 0.92, 0.81], ["O", 0.9762, 0.6272, 0.9064], ["Ta", 0.7338, 0.2679, 0.8169], ["O", 0.0514, 0.9532, 0.6904], ["O", 0.029, 0.0298, 0.631], ["O", 0.4901, 0.4911, 0.6311], ["O", 0.9799, 0.9337, 0.9136], ["O", 0.8221, 0.1578, 0.6309], ["La", 0.7283, 0.758, 0.9233], ["O", 0.5018, 0.495, 0.9651], ["O", 0.798, 0.1586, 0.964], ["Ta", 0.3008, 0.5464, 0.7743], ["O", 0.666, 0.8533, 0.6311], ["O", 0.3047, 0.1507, 0.8067], ["O", 0.6707, 0.5004, 0.9196], ["O", 0.3472, 0.0628, 0.679], ["Ta", 0.6545, 0.1583, 0.9374], ["La", 0.2213, 0.5, 0.9288], ["Ta", 0.409, 0.2147, 0.8414], ["O", 0.4992, 0.0236, 0.9647], ["O", 0.9562, 0.4836, 0.6322], ["O", 0.1326, 0.2947, 0.8328], ["O", 0.82, 0.1338, 0.8369], ["O", 0.9925, 0.731, 0.8114], ["O", 0.68, 0.8869, 0.8752], ["O", 0.2699, 0.8296, 0.7848], ["La", 0.7005, 0.6229, 0.7943], ["O", 0.3025, 0.7873, 0.9087], ["La", 0.1065, 0.6826, 0.8569], ["O", 0.5257, 0.1212, 0.7861], ["La", 0.0444, 0.0984, 0.7947], ["O", 0.8802, 0.728, 0.7563], ["O", 0.3399, 0.6339, 0.6317], ["Ta", 0.986, 0.3783, 0.7555], ["O", 0.6557, 0.0001, 0.7499], ["O", 0.0133, 0.1828, 0.8874], ["O", 0.3296, 0.6615, 0.9642], ["O", 0.826, 0.0535, 0.6833], ["La", 0.3698, 0.5324, 0.8469], ["Ta", 0.1746, 0.0479, 0.6588], ["O", 0.656, 0.1578, 0.6758], ["O", 0.5166, 0.0206, 0.6314], ["Ta", 0.7969, 0.5062, 0.6597], ["O", 0.8353, 0.6558, 0.9629], ["O", 0.1588, 0.3323, 0.964], ["O", 0.1377, 0.9695, 0.7666], ["O", 0.5195, 0.8563, 0.6839], ["O", 0.6677, 0.3374, 0.6289], ["O", 0.0907, 0.7623, 0.7255], ["O", 0.5979, 0.0094, 0.9112], ["O", 0.6795, 0.8355, 0.9634], ["O", 0.1428, 0.8982, 0.8742], ["O", 0.9084, 0.4731, 0.6851], ["Ta", 0.8548, 0.5135, 0.9344], ["Ta", 0.3493, 0.099, 0.7646], ["O", 0.8928, 0.397, 0.8423], ["O", 0.8062, 0.3287, 0.918], ["O", 0.1545, 0.836, 0.9654], ["O", 0.1713, 0.8852, 0.6338], ["O", 0.6658, 0.3344, 0.9648], ["La", 0.9717, 0.3123, 0.6703], ["O", 0.1516, 0.3523, 0.6283], ["O", 0.1266, 0.3458, 0.7751], ["O", 0.4248, 0.7359, 0.7553]]}, "structure_after_r2scan": {"lattice_angstrom": [[9.228, 5.328, 0.0], [-9.228, 5.328, 0.0], [0.0, 0.0, 46.012]], "sites_fractional": [["Si", 0.9936, 0.4981, 0.5971], ["Si", 0.168, 0.8419, 0.5988], ["Si", 0.0034, 0.0034, 0.5961], ["Si", 0.1631, 0.3346, 0.5927], ["Si", 0.3338, 0.6611, 0.597], ["Si", 0.3407, 0.1692, 0.5941], ["Si", 0.5013, 0.4989, 0.5951], ["Si", 0.6678, 0.834, 0.5954], ["Si", 0.5018, 0.0006, 0.5955], ["Si", 0.67, 0.3335, 0.5931], ["Si", 0.8336, 0.6648, 0.596], ["Si", 0.8315, 0.1635, 0.5957], ["C", 0.1664, 0.6686, 0.5856], ["C", 0.335, 0.9996, 0.582], ["C", 0.1704, 0.169, 0.582], ["C", 0.334, 0.4985, 0.5809], ["C", 0.4987, 0.8318, 0.5828], ["C", 0.5036, 0.3353, 0.581], ["C", 0.6673, 0.6671, 0.5827], ["C", 0.8355, 0.9998, 0.5821], ["C", 0.667, 0.165, 0.5812], ["C", 0.8339, 0.501, 0.5808], ["C", 0.0002, 0.8344, 0.5831], ["C", 0.9956, 0.3329, 0.5817], ["Si", 0.1664, 0.6674, 0.5424], ["Si", 0.3334, 0.9991, 0.541], ["Si", 0.1674, 0.1668, 0.5408], ["Si", 0.3338, 0.4999, 0.5405], ["Si", 0.4992, 0.8328, 0.5413], ["Si", 0.5005, 0.3338, 0.5403], ["Si", 0.6669, 0.6667, 0.5412], ["Si", 0.8339, 0.9998, 0.5411], ["Si", 0.6668, 0.1661, 0.5406], ["Si", 0.8338, 0.5004, 0.5405], ["Si", 0.0, 0.8333, 0.5416], ["Si", 0.9984, 0.3333, 0.5408], ["C", 0.1667, 0.5, 0.5273], ["C", 0.3333, 0.8333, 0.5273], ["C", 0.1667, 1.0, 0.5273], ["C", 0.3333, 0.3333, 0.5273], ["C", 0.5, 0.6667, 0.5273], ["C", 0.5, 0.1667, 0.5273], ["C", 0.6667, 0.5, 0.5273], ["C", 0.8333, 0.8333, 0.5273], ["C", 0.6667, 1.0, 0.5273], ["C", 0.8333, 0.3333, 0.5273], ["C", 0.0, 0.6667, 0.5273], ["C", 0.0, 0.1667, 0.5273], ["Si", 0.1667, 0.5, 0.4861], ["Si", 0.3333, 0.8333, 0.4861], ["Si", 0.1667, 1.0, 0.4861], ["Si", 0.3333, 0.3333, 0.4861], ["Si", 0.5, 0.6667, 0.4861], ["Si", 0.5, 0.1667, 0.4861], ["Si", 0.6667, 0.5, 0.4861], ["Si", 0.8333, 0.8333, 0.4861], ["Si", 0.6667, 1.0, 0.4861], ["Si", 0.8333, 0.3333, 0.4861], ["Si", 0.0, 0.6667, 0.4861], ["Si", 0.0, 0.1667, 0.4861], ["C", 0.1667, 0.6667, 0.4724], ["C", 0.3333, 0.0, 0.4724], ["C", 0.1667, 0.1667, 0.4724], ["C", 0.3333, 0.5, 0.4724], ["C", 0.5, 0.8333, 0.4724], ["C", 0.5, 0.3333, 0.4724], ["C", 0.6667, 0.6667, 0.4724], ["C", 0.8333, 0.0, 0.4724], ["C", 0.6667, 0.1667, 0.4724], ["C", 0.8333, 0.5, 0.4724], ["C", 0.0, 0.8333, 0.4724], ["C", 0.0, 0.3333, 0.4724], ["Si", 0.1667, 0.6667, 0.4314], ["Si", 0.3333, 0.0, 0.4314], ["Si", 0.1667, 0.1667, 0.4314], ["Si", 0.3333, 0.5, 0.4314], ["Si", 0.5, 0.8333, 0.4314], ["Si", 0.5, 0.3333, 0.4314], ["Si", 0.6667, 0.6667, 0.4314], ["Si", 0.8333, 0.0, 0.4314], ["Si", 0.6667, 0.1667, 0.4314], ["Si", 0.8333, 0.5, 0.4314], ["Si", 0.0, 0.8333, 0.4314], ["Si", 0.0, 0.3333, 0.4314], ["C", 1.0, 0.5, 0.4179], ["C", 0.1667, 0.8333, 0.4179], ["C", 0.0, 0.0, 0.4179], ["C", 0.1667, 0.3333, 0.4179], ["C", 0.3333, 0.6667, 0.4179], ["C", 0.3333, 0.1667, 0.4179], ["C", 0.5, 0.5, 0.4179], ["C", 0.6667, 0.8333, 0.4179], ["C", 0.5, 1.0, 0.4179], ["C", 0.6667, 0.3333, 0.4179], ["C", 0.8333, 0.6667, 0.4179], ["C", 0.8333, 0.1667, 0.4179], ["Si", 1.0, 0.5, 0.3767], ["Si", 0.1667, 0.8333, 0.3767], ["Si", 0.0, 0.0, 0.3767], ["Si", 0.1667, 0.3333, 0.3767], ["Si", 0.3333, 0.6667, 0.3767], ["Si", 0.3333, 0.1667, 0.3767], ["Si", 0.5, 0.5, 0.3767], ["Si", 0.6667, 0.8333, 0.3767], ["Si", 0.5, 1.0, 0.3767], ["Si", 0.6667, 0.3333, 0.3767], ["Si", 0.8333, 0.6667, 0.3767], ["Si", 0.8333, 0.1667, 0.3767], ["C", 0.1667, 0.6667, 0.363], ["C", 0.3333, 0.0, 0.363], ["C", 0.1667, 0.1667, 0.363], ["C", 0.3333, 0.5, 0.363], ["C", 0.5, 0.8333, 0.363], ["C", 0.5, 0.3333, 0.363], ["C", 0.6667, 0.6667, 0.363], ["C", 0.8333, 0.0, 0.363], ["C", 0.6667, 0.1667, 0.363], ["C", 0.8333, 0.5, 0.363], ["C", 0.0, 0.8333, 0.363], ["C", 0.0, 0.3333, 0.363], ["H", 0.1667, 0.6667, 0.3397], ["H", 0.3333, 0.0, 0.3397], ["H", 0.1667, 0.1667, 0.3397], ["H", 0.3333, 0.5, 0.3397], ["H", 0.5, 0.8333, 0.3397], ["H", 0.5, 0.3333, 0.3397], ["H", 0.6667, 0.6667, 0.3397], ["H", 0.8333, 0.0, 0.3397], ["H", 0.6667, 0.1667, 0.3397], ["H", 0.8333, 0.5, 0.3397], ["H", 0.0, 0.8333, 0.3397], ["H", 0.0, 0.3333, 0.3397], ["Si", 0.9994, 0.4998, 0.9997], ["Si", 0.1664, 0.8325, 0.0001], ["Si", 0.9995, 0.9997, 0.007], ["Si", 0.1644, 0.3339, 0.9988], ["Si", 0.3331, 0.6661, 0.9991], ["Si", 0.336, 0.1681, 0.9992], ["Si", 0.4986, 0.4988, 0.0003], ["Si", 0.6664, 0.8308, 0.9985], ["Si", 0.4982, 0.0003, 0.0003], ["Si", 0.6661, 0.3319, 0.0009], ["Si", 0.831, 0.6616, 0.9988], ["Si", 0.8288, 0.1666, 0.9996], ["C", 0.1657, 0.6658, 0.0135], ["C", 0.3318, 0.0003, 0.0136], ["C", 0.1677, 0.167, 0.013], ["C", 0.3323, 0.4987, 0.0136], ["C", 0.5013, 0.834, 0.0128], ["C", 0.5, 0.333, 0.014], ["C", 0.6669, 0.6657, 0.013], ["C", 0.8322, 0.0004, 0.0131], ["C", 0.6648, 0.1658, 0.0145], ["C", 0.833, 0.4991, 0.0137], ["C", 0.9967, 0.8306, 0.0133], ["C", 0.9973, 0.3319, 0.013], ["Si", 0.1668, 0.6662, 0.0543], ["Si", 0.3336, 0.0002, 0.0545], ["Si", 0.1676, 0.1673, 0.0551], ["Si", 0.333, 0.5, 0.0543], ["Si", 0.5, 0.8329, 0.054], ["Si", 0.5001, 0.333, 0.0547], ["Si", 0.6663, 0.666, 0.0542], ["Si", 0.8325, 0.0001, 0.0551], ["Si", 0.6664, 0.1669, 0.0549], ["Si", 0.8329, 0.4996, 0.0546], ["Si", 0.999, 0.832, 0.0552], ["Si", 0.9994, 0.3336, 0.0542], ["C", 0.1667, 0.5, 0.0683], ["C", 0.3333, 0.8333, 0.0683], ["C", 0.1667, 1.0, 0.0683], ["C", 0.3333, 0.3333, 0.0683], ["C", 0.5, 0.6667, 0.0683], ["C", 0.5, 0.1667, 0.0683], ["C", 0.6667, 0.5, 0.0683], ["C", 0.8333, 0.8333, 0.0683], ["C", 0.6667, 1.0, 0.0683], ["C", 0.8333, 0.3333, 0.0683], ["C", 0.0, 0.6667, 0.0683], ["C", 0.0, 0.1667, 0.0683], ["Si", 0.1667, 0.5, 0.1094], ["Si", 0.3333, 0.8333, 0.1094], ["Si", 0.1667, 1.0, 0.1094], ["Si", 0.3333, 0.3333, 0.1094], ["Si", 0.5, 0.6667, 0.1094], ["Si", 0.5, 0.1667, 0.1094], ["Si", 0.6667, 0.5, 0.1094], ["Si", 0.8333, 0.8333, 0.1094], ["Si", 0.6667, 1.0, 0.1094], ["Si", 0.8333, 0.3333, 0.1094], ["Si", 0.0, 0.6667, 0.1094], ["Si", 0.0, 0.1667, 0.1094], ["C", 0.1667, 0.6667, 0.1232], ["C", 0.3333, 0.0, 0.1232], ["C", 0.1667, 0.1667, 0.1232], ["C", 0.3333, 0.5, 0.1232], ["C", 0.5, 0.8333, 0.1232], ["C", 0.5, 0.3333, 0.1232], ["C", 0.6667, 0.6667, 0.1232], ["C", 0.8333, 0.0, 0.1232], ["C", 0.6667, 0.1667, 0.1232], ["C", 0.8333, 0.5, 0.1232], ["C", 0.0, 0.8333, 0.1232], ["C", 0.0, 0.3333, 0.1232], ["Si", 0.1667, 0.6667, 0.1642], ["Si", 0.3333, 0.0, 0.1642], ["Si", 0.1667, 0.1667, 0.1642], ["Si", 0.3333, 0.5, 0.1642], ["Si", 0.5, 0.8333, 0.1642], ["Si", 0.5, 0.3333, 0.1642], ["Si", 0.6667, 0.6667, 0.1642], ["Si", 0.8333, 0.0, 0.1642], ["Si", 0.6667, 0.1667, 0.1642], ["Si", 0.8333, 0.5, 0.1642], ["Si", 0.0, 0.8333, 0.1642], ["Si", 0.0, 0.3333, 0.1642], ["C", 1.0, 0.5, 0.1777], ["C", 0.1667, 0.8333, 0.1777], ["C", 0.0, 0.0, 0.1777], ["C", 0.1667, 0.3333, 0.1777], ["C", 0.3333, 0.6667, 0.1777], ["C", 0.3333, 0.1667, 0.1777], ["C", 0.5, 0.5, 0.1777], ["C", 0.6667, 0.8333, 0.1777], ["C", 0.5, 1.0, 0.1777], ["C", 0.6667, 0.3333, 0.1777], ["C", 0.8333, 0.6667, 0.1777], ["C", 0.8333, 0.1667, 0.1777], ["Si", 1.0, 0.5, 0.2189], ["Si", 0.1667, 0.8333, 0.2189], ["Si", 0.0, 0.0, 0.2189], ["Si", 0.1667, 0.3333, 0.2189], ["Si", 0.3333, 0.6667, 0.2189], ["Si", 0.3333, 0.1667, 0.2189], ["Si", 0.5, 0.5, 0.2189], ["Si", 0.6667, 0.8333, 0.2189], ["Si", 0.5, 1.0, 0.2189], ["Si", 0.6667, 0.3333, 0.2189], ["Si", 0.8333, 0.6667, 0.2189], ["Si", 0.8333, 0.1667, 0.2189], ["C", 0.1667, 0.6667, 0.2326], ["C", 0.3333, 0.0, 0.2326], ["C", 0.1667, 0.1667, 0.2326], ["C", 0.3333, 0.5, 0.2326], ["C", 0.5, 0.8333, 0.2326], ["C", 0.5, 0.3333, 0.2326], ["C", 0.6667, 0.6667, 0.2326], ["C", 0.8333, 0.0, 0.2326], ["C", 0.6667, 0.1667, 0.2326], ["C", 0.8333, 0.5, 0.2326], ["C", 0.0, 0.8333, 0.2326], ["C", 0.0, 0.3333, 0.2326], ["H", 0.1667, 0.6667, 0.2558], ["H", 0.3333, 0.0, 0.2558], ["H", 0.1667, 0.1667, 0.2558], ["H", 0.3333, 0.5, 0.2558], ["H", 0.5, 0.8333, 0.2558], ["H", 0.5, 0.3333, 0.2558], ["H", 0.6667, 0.6667, 0.2558], ["H", 0.8333, 0.0, 0.2558], ["H", 0.6667, 0.1667, 0.2558], ["H", 0.8333, 0.5, 0.2558], ["H", 0.0, 0.8333, 0.2558], ["H", 0.0, 0.3333, 0.2558], ["O", 0.235, 0.2478, 0.6675], ["O", 0.4845, 0.6466, 0.9031], ["O", 0.4615, 0.4835, 0.7923], ["Ta", 0.6562, 0.971, 0.6591], ["O", 0.9501, 0.9309, 0.8479], ["O", 0.8285, 0.6444, 0.6311], ["O", 0.2656, 0.5118, 0.6843], ["O", 0.3601, 0.3633, 0.9123], ["O", 0.2612, 0.5554, 0.8116], ["O", 0.1558, 0.454, 0.8752], ["O", 0.8566, 0.6492, 0.6881], ["Ta", 0.9537, 0.7828, 0.7161], ["O", 0.7898, 0.8185, 0.7202], ["O", 0.4157, 0.2388, 0.7528], ["Ta", 0.7433, 0.8806, 0.8347], ["O", 0.9199, 0.2402, 0.7235], ["La", 0.3149, 0.7249, 0.7133], ["Ta", 0.0743, 0.994, 0.8796], ["O", 0.3621, 0.1708, 0.6297], ["O", 0.5115, 0.3737, 0.8475], ["O", 0.2011, 0.5058, 0.7418], ["O", 0.6474, 0.675, 0.8369], ["Ta", 0.0876, 0.7311, 0.7748], ["O", 0.8602, 0.2401, 0.7848], ["Ta", 0.321, 0.4537, 0.652], ["Ta", 0.5249, 0.1887, 0.6598], ["O", 0.286, 0.1328, 0.8774], ["O", 0.7251, 0.3863, 0.8074], ["O", 0.8298, 0.8671, 0.7992], ["Ta", 0.4832, 0.3458, 0.936], ["O", 0.9899, 0.4981, 0.9639], ["O", 0.5855, 0.1483, 0.8483], ["Ta", 0.5101, 0.8956, 0.7763], ["O", 0.9913, 0.0568, 0.7471], ["O", 0.3466, 0.1842, 0.9637], ["Ta", 0.4893, 0.8123, 0.8892], ["O", 0.6127, 0.3755, 0.6765], ["O", 0.426, 0.9635, 0.7436], ["Ta", 0.8292, 0.0082, 0.7265], ["O", 0.9963, 0.523, 0.7664], ["La", 0.2764, 0.9407, 0.927], ["O", 0.3937, 0.7486, 0.8544], ["Ta", 0.0211, 0.2669, 0.8579], ["O", 0.5066, 0.1882, 0.9198], ["O", 0.5931, 0.8872, 0.8121], ["O", 0.984, 0.6092, 0.9066], ["Ta", 0.7495, 0.2392, 0.8188], ["O", 0.0649, 0.9491, 0.6914], ["O", 0.0291, 0.0264, 0.6315], ["O", 0.4922, 0.4876, 0.6311], ["O", 0.9962, 0.9081, 0.9146], ["O", 0.8219, 0.1495, 0.6311], ["La", 0.7378, 0.7505, 0.9247], ["O", 0.5019, 0.4909, 0.9647], ["O", 0.7989, 0.1525, 0.9645], ["Ta", 0.3187, 0.5145, 0.7778], ["O", 0.666, 0.845, 0.6308], ["O", 0.3279, 0.1184, 0.8122], ["O", 0.6754, 0.4936, 0.9198], ["O", 0.3531, 0.0648, 0.6794], ["Ta", 0.6566, 0.1497, 0.9374], ["La", 0.2345, 0.4983, 0.9291], ["Ta", 0.4272, 0.1813, 0.8475], ["O", 0.4988, 0.0175, 0.9648], ["O", 0.9617, 0.4813, 0.6323], ["O", 0.1614, 0.2646, 0.8353], ["O", 0.8477, 0.1086, 0.8357], ["O", 0.0078, 0.6997, 0.8116], ["O", 0.6937, 0.8763, 0.8766], ["O", 0.2885, 0.7982, 0.7852], ["La", 0.7254, 0.6009, 0.7955], ["O", 0.3078, 0.7611, 0.9076], ["La", 0.1208, 0.6531, 0.8567], ["O", 0.5528, 0.0924, 0.791], ["La", 0.062, 0.0705, 0.796], ["O", 0.9052, 0.7167, 0.7572], ["O", 0.3397, 0.6296, 0.6316], ["Ta", 0.0053, 0.3549, 0.7567], ["O", 0.6799, 0.9733, 0.7521], ["O", 0.0211, 0.1514, 0.8881], ["O", 0.332, 0.6642, 0.9645], ["O", 0.8266, 0.0324, 0.6834], ["La", 0.3945, 0.5086, 0.8493], ["Ta", 0.1797, 0.0451, 0.6584], ["O", 0.6571, 0.1444, 0.6766], ["O", 0.5175, 0.0142, 0.6318], ["Ta", 0.8087, 0.4965, 0.6593], ["O", 0.8372, 0.6501, 0.9631], ["O", 0.1591, 0.3286, 0.9642], ["O", 0.1668, 0.9505, 0.7697], ["O", 0.5235, 0.8419, 0.6841], ["O", 0.6725, 0.3305, 0.6289], ["O", 0.1152, 0.7527, 0.7263], ["O", 0.5928, 0.998, 0.9112], ["O", 0.6855, 0.8347, 0.9637], ["O", 0.1501, 0.8656, 0.873], ["O", 0.9027, 0.4408, 0.6853], ["Ta", 0.8585, 0.5036, 0.9346], ["Ta", 0.3785, 0.0784, 0.7699], ["O", 0.9121, 0.3673, 0.844], ["O", 0.8086, 0.3184, 0.9184], ["O", 0.1563, 0.8355, 0.9656], ["O", 0.1734, 0.8826, 0.6337], ["O", 0.6674, 0.3287, 0.9647], ["La", 0.9752, 0.2907, 0.6703], ["O", 0.1524, 0.3502, 0.6284], ["O", 0.1416, 0.3145, 0.7768], ["O", 0.451, 0.7056, 0.7592]]}, "definitions": "The barrier for holes is the channel's valence edge less the insulator's, and that for electrons is the insulator's conduction edge less the channel's. By our own rule, the glass's valence edge passes over one filled level for every 20 anions, which in oxides usually puts it 0.2 to 0.7 eV under the highest, and with nitrogen can put it further. Its conduction edge passes over up to as many empty levels that are spread over fewer than ten atoms.", "notes_on_the_results": {"known_limit": "Against 12 measured cases on GaN and SiC, ten of this method's conduction edges were within about 0.8 eV, as often high as low. MgO's was about 3 eV too low, and that of an oxide of Al and Ti 1.5 eV too high. So a change in the barrier for electrons between insulators was no better than predicting none. "}, "run_times": ["r²SCAN and HSE06 on the channel's crystal (8 atoms): 8 s on 16 vCPUs (Intel Xeon).", "melt, quench and vibrations of the glass with PET-MAD, 6 runs (96 atoms): 793 to 2,011 s each on 4 vCPUs (AMD EPYC, Intel Xeon).", "r²SCAN relaxation of the glass in the DFT code, 6 runs (96 atoms): 142 to 574 s each on 16 vCPUs (AMD EPYC, Intel Xeon).", "levels of the glass in the DFT code, once with HSE06 and twice with dielectric-dependent PBE0, 6 runs (96 atoms): 222 to 411 s each on 16 vCPUs (AMD EPYC, Intel Xeon).", "melt and quench of the insulator on the channel with PET-MAD, 10 runs (276 atoms): 872 to 1,686 s each on 16 vCPUs (AMD EPYC, Intel Xeon).", "r²SCAN relaxation of the stack in the DFT code, 10 runs (372 atoms): 216 to 773 s each on 16 vCPUs (AMD EPYC, Intel Xeon)."]}